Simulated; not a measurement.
{"formula": "MgAl2Te4", "space_group": "I-42m", "property": "piezoelectric response", "method": {"name": "r²SCAN+rVV10, from the Berry phases and stresses of strained cells, the Born charges and the vibrations at Γ, at 0 K, with the response to a field in r²SCAN", "program": "dft", "known_error": "In our tests of r²SCAN on three crystals like wurtzite, d₃₃ was 2 to 20% from the measured one, and a soft crystal's coefficients, or those whose electrons' and atoms' parts largely cancel, can be much further off."}, "notes": ["The coefficients are the independent ones of one domain, in Voigt's notation, with x along a and y in the plane of a and b. e is for a held strain, and d for a free crystal. Both change sign in the inverted crystal.", "The values leave out spin–orbit coupling.", "The remaining notes are on the crystal's structure and ground state.", "The gap in r²SCAN+rVV10 is typically 20 to 30% too narrow, by our tests.", "With spin–orbit coupling a gap in r²SCAN+rVV10 is usually too narrow, so it needn't be nearer the real one than the gap without."], "caution": "Some of these results are doubtful; see the notes after them.", "structure": {"cell": {"a": 5.959, "c": 12.593}, "sites": [["Mg", "2a", 0, 0, 0], ["Al", "4d", 0, 0.5, 0.25], ["Te", "8i", 0.2279, 0.2279, 0.3759]], "relaxed_in": "r²SCAN+rVV10", "starting_structure": "a calculated one from the Alexandria database"}, "values": {"largest_longitudinal_e_C_per_m2": 0.13, "largest_longitudinal_d_pC_per_N": 2.8, "largest_shear_d_pC_per_N": 5.3, "size_of_hydrostatic_d_pC_per_N": 0.0, "largest_longitudinal_g_mV_m_per_N": 36.4, "largest_thickness_coupling_k2_percent": 0.3, "largest_shear_thickness_coupling_k2_percent": 0.7, "largest_clamped_film_e31f_C_per_m2": 0.13, "largest_harvesting_figure_GPa": 0.23, "e_C_per_m2": {"e14": -0.1, "e36": -0.13}, "d_pC_per_N": {"d14": -5.3, "d36": -3.9}, "elastic_constants_GPa": {"C11": 52.2, "C12": 37.6, "C13": 22.2, "C33": 43.0, "C44": 19.5, "C66": 33.7}}, "ground_state": {"method": "r²SCAN+rVV10", "program": "dft", "energy_above_hull_meV_per_atom": 17, "magnetic_order": "none"}, "notes_on_the_results": {"notes": ["The longitudinal e is largest in size along (x, y, z) = (0.58, 0.58, 0.58), at −0.13 C/m². Of that, +0.48 comes from the electrons with the atoms held, and −0.61 from the atoms' shifts, to which the vibration at 271 cm⁻¹ (72% Al, 16% Te and 12% Mg, by kinetic energy) gives −0.45.", "A plate's most nearly longitudinal thickness vibration has a coupling k² of up to 0.3%, with the plate's normal along (x, y, z) = (0.53, 0.53, 0.67). Along it, the static permittivity with the cell held is 8.5, and the stiffness against stretching is 63 GPa. A shear thickness vibration's k² is up to 0.7%, with the normal along the lattice's [110]. Its motion is along (x, y, z) = (0.00, 0.00, 1.00), with an e of 0.10 C/m² in size and a stiffness at zero field of 19.5 GPa. The static permittivity along that normal is 8.8.", "In a film that its substrate holds in the plane, the transverse coefficient e₃₁,f, which is the charge on its faces for a stretch in the plane, is up to 0.13 C/m² in size, with the film's normal along c. With that normal, e₃₁,f is −0.13 C/m² for a stretch along (x, y, z) = (0.71, 0.71, 0.00), against +0.13 for one across that. Of the −0.13, +0.36 comes from the electrons with the atoms held, and −0.49 from the atoms' shifts, to which the vibration at 243 cm⁻¹ (82% Mg and 16% Te, by kinetic energy) gives −0.32. The harvesting figure e₃₁,f²/ε is up to 0.23 GPa, with the normal along c, where the film's relative permittivity is 8.2.", "In size, the largest longitudinal d is 2.8 pC/N, along (x, y, z) = (0.58, 0.58, 0.58). The largest voltage coefficient g of a plate with electrodes on its faces, which is d over the free crystal's permittivity, both along its normal, is 36.4 mV m/N, along (x, y, z) = (0.57, 0.57, 0.59). The largest shear coefficient of any cut is 5.3 pC/N in size, with the field along a, and the shear in the plane normal to the field. The crystal isn't polar, so an equal pressure on all sides gives no polarisation.", "The electrons' and the atoms' parts largely cancel, so e and the figures that follow from it are rough.", "The remaining notes are on the crystal's structure and ground state.", "The crystal lies 17 meV per atom above another structure of this formula, one built by analogy with a form of ZnAl₂Te₄, in space group I-4."]}, "run_times": {"this_property": ["r²SCAN+rVV10 finite-difference Γ-point phonons with their ground state (7 atoms, 75 k-points): 33 s on 16 vCPUs (Intel Xeon).", "r²SCAN DFPT permittivity and Born charges with their ground state (7 atoms, 75 k-points, further k-points of its own for the field's response): 67 s on 4 vCPUs (Intel Xeon).", "r²SCAN+rVV10 single point with Berry-phase polarisation, 5 runs (7 atoms, 6×6×6 k-mesh): 15 to 29 s each on 4 vCPUs (Intel Xeon), summing to 1.9 min.", "Together these used 21 vCPU-minutes."]}}